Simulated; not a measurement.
{"formula": "MoB2", "space_group": "R-3m", "property": "barrier to an atom's migration", "of": {"atom": "B", "mechanism": "vacancy", "path": "the easiest"}, "method": {"name": "r²SCAN in a supercell, on paths from nudged elastic bands in the learned potential PET-MAD", "program": "The DFT code, with UPET 0.3.1 and ASE 3.30 for the paths", "known_error": "For vacancies in eight pure metals in our tests, plain r²SCAN missed measured barriers by 0.12 eV on average."}, "notes": ["The barrier is the least energy, above the lowest form of one isolated vacancy, at which the hops that were found join into an endless path. The energy to make the vacancy, its binding to other defects, and zero-point motion are left out.", "The supercell has 96 atoms and repeats every 9.8 Å, with the crystal's lattice held. The vacancy is neutral, since the crystal is a metal.", "The potential's own values and the size corrections come from structures that the learned potential PET-MAD relaxed and DFT didn't. The potential was trained on r²SCAN.", "Each energy has its own size correction, for the strain between the defect and its periodic copies, which the potential finds in a cell of 192 atoms.", "An element's sites are numbered in the order in which the structure lists them.", "Fixed settings of the search for hops, unless a run says otherwise: BFGS relaxes the defect's forms to 0.015 eV/Å or for 150 steps, whichever comes first. A band starts with 5 to 9 images between its ends, and has springs of 1 eV/Å² and the improved tangent. FIRE moves it to 0.3 eV/Å or for 25 steps, and then, with its top image climbing and looser limits for the others, to 0.04 eV/Å or for 80 steps. A band that passes a resting place is split there. A top image that hasn't settled is then moved on its own, by BFGS. A hop is given up if its ends relax to other places, if over 0.12 eV/Å is left on its top image, or if an atom jumps over 2.2 Å between images. In a larger cell BFGS relaxes each form and saddle to 0.01 eV/Å or for 110 steps, with a saddle kept from moving along its band. Any band still running 120 minutes into the search is stopped, and so is any relaxation at 180 minutes.", "Fixed settings of DFT's correction of a hop: it takes up to 10 quasi-Newton steps, which start from the potential's force constants and move no atom over 0.2 Å. They end once the next is predicted to change the energy by under 0.02 eV, or 0.06 after the last that is allowed, and that change is added. A saddle whose first forces reach 0.15 eV/Å (rms) is also tested by a step off it, if any step is left."], "caution": "Some of these results are doubtful; see the notes after them.", "values": {"barrier_eV": 1.06, "path_crosses_the_crystal": "in the ab plane", "hops_calculated_in_DFT": [{"between": "B2 and B2", "length_Å": 1.74, "direction": "along ⟨1 −1 0⟩", "saddle_above_the_lowest_form_eV": 1.06}], "neighbours_of_the_moving_atom": {"at_the_limiting_saddle": "4 Mo at 2.19 Å and 4 B at 2.23 Å", "nearest_other_atom_there": "Mo at 3.02 Å", "nearest_Mo_there_had_they_not_moved": "2.18 Å", "nearest_Mo_when_it_is_on_its_lattice_site": "6 at 2.33 to 2.36 Å"}, "size_correction_in_the_barrier_eV": 0.0, "by_the_learned_potential_alone": {"barrier_eV": 1.26, "energies_along_the_limiting_hop_without_size_correction_eV": [0.0, 0.3, 0.94, 1.25, 0.94, 0.3, 0.0], "limiting_hop_bows_by_Å": 0.0}}, "structure": {"cell": {"a": 3.014, "c": 20.861}, "sites": [["Mo", "6c", 0, 0, 0.0755], ["B", "6c", 0, 0, 0.1816], ["B", "6c", 0, 0, 0.3322]], "relaxed_in": "r²SCAN", "starting_structure": "a calculated one from the Materials Project"}, "ground_state": {"method": "r²SCAN", "program": "dft", "energy_above_hull_meV_per_atom": 0, "magnetic_order": "none"}, "notes_on_the_results": {"notes": ["As the potential relaxes it, without DFT, the vacancy is lowest at B2. It is 2.13 eV higher at B1.", "On the potential's vacancy and saddle, r²SCAN found forces of 0.14 eV/Å (rms). Relaxing them in r²SCAN moved atoms by up to 0.03 Å. That took 1 step for the vacancy and 1 step for the saddle.", "Joining hops into one network in all three directions takes 6.54 eV, by a calculation that rests partly on structures which only the potential relaxed.", "In the supercell the potential has 1.25 eV for the saddle that limits its own easiest path, and on the same structures, with no atom moved, a second potential, PET-OMat, has 1.06 eV.", "The search follows a limited number of forms and hops, and can miss a lower path. Of 9 candidate hops, 4 were followed to a saddle."]}, "run_times": {"this_property": ["The learned potential PET-MAD, relaxations and nudged elastic bands for a vacancy's hops (95 atoms, at least 4 paths, minima and saddles relaxed again with 191 atoms): 7.1 min on 16 vCPUs (AMD EPYC).", "The learned potential PET-MAD, finite-difference Hessian to precondition DFT's steps, 2 runs (95 atoms): 1.7 min each on 4 vCPUs (AMD EPYC).", "r²SCAN single point, 5 runs (95 atoms, 72 k-points): 53 s to 2.5 min each on 16 vCPUs, summing to 7.5 min.", "Together these used 4.1 vCPU-hours."]}}